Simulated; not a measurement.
{"material": "MoSeTe on WTe₂", "family": "stacked monolayers of transition-metal dichalcogenides", "design": {"first": "WTe2", "second": "MoSeTe"}, "what": "The band offsets of one monolayer on another. The barrier for an electron is the second sheet's conduction edge less the first's, and for a hole the first's valence edge less the second's. Where a sheet's two faces are of different elements, the one named last faces the other sheet. A polar sheet's free structure may be given either way up. No sheet's stability was tested. Structures are Cartesian, in Å.", "method": "Each free sheet is relaxed in r²SCAN+rVV10 within its structure type, after a rough relaxation in PBEsol. Its band edges against the vacuum are HSE06's, with r²SCAN's shift by spin–orbit coupling. A slightly strained common cell, relaxed in r²SCAN+rVV10, adds the dipole that joining makes. It stands for a twisted or incommensurate stack, on which the spacing and binding depend. The sheets' mixing of states and screening of each other are left out, as are excitons, and an alloy is one ordered cell. All is in VASP, without spin polarisation.", "check_against_measurements": {"summary": "Five measured barriers for electrons, all between dichalcogenides of Mo, W or Pt, were missed by 0.07 eV on average, and the difference between two that share a sheet by 0.13 eV, against 0.29 for predicting no change. Three are differences of excitons' energies that neglect their binding, so are probably too small (Baranowski 2017, Catanzaro 2023, Zhao 2024), one is converted from a valence offset (Li 2021, with Goryca 2019's gaps), and the only one from tunnelling spectra was missed by 0.26 eV (Zhang 2025). No polar sheet, no sheet of Zr, Hf or Pd, and no gap or binding energy was checked.", "properties": {"barrier for electrons": {"bar": "missed, with only five measured junctions and four independent changes, where it asks for six of each (their error in a change was 0.13 eV, against 0.29 for predicting none)", "least_change_taken_as_resolved": "0.3 eV"}}, "failed": {"barrier for holes": "an error in a change of 1.12 eV, against a bar of 0.35 and 1.07 for predicting no change, mostly through three doubtful measurements among nine"}}, "warnings": ["This is the prismatic form of WTe₂. The monolayer that is grown has the distorted 1T′ structure instead, with a far smaller gap (Tang et al., arXiv:1703.03151)."], "caution": "Some of these results are doubtful; see the notes after them.", "first": {"name": "WTe2", "formula": "WTe2", "structure_type": "trigonal prisms, like MoS₂", "edges_against_the_facing_vacuum_eV": {"r2SCAN": {"valence": -4.834, "conduction": -3.668}, "HSE06": {"valence": -4.999, "conduction": -3.532}, "HSE06_with_spin_orbit_shift": {"valence": -4.718, "conduction": -3.578}}, "edges_in_this_cell's_zone": ["K", "K"], "gap_eV": 1.139, "least_direct_gap_eV": 1.139, "vacuum_rise_from_far_to_facing_side_eV": -0.0, "before_relaxing": {"symbols": ["Te", "W", "Te"], "cell": [[3.6025, 0.0, 0.0], [-1.80125, 3.119857, 0.0], [0.0, 0.0, 17.598054]], "positions": [[-0.0, 2.079904, 7.0], [0.0, 0.0, 8.799027], [-0.0, 2.079904, 10.598054]]}, "relaxed": {"symbols": ["Te", "W", "Te"], "cell": [[3.541878, 0.0, 0.0], [-1.770939, 3.067357, 0.0], [0.0, 0.0, 17.598324]], "positions": [[-0.0, 2.044904, 7.0], [-0.0, 0.0, 8.799162], [-0.0, 2.044904, 10.598324]]}}, "second": {"name": "MoSeTe", "formula": "MoTeSe", "structure_type": "trigonal prisms, like MoS₂", "edges_against_the_facing_vacuum_eV": {"r2SCAN": {"valence": -4.926, "conduction": -3.547}, "HSE06": {"valence": -5.104, "conduction": -3.388}, "HSE06_with_spin_orbit_shift": {"valence": -4.988, "conduction": -3.395}}, "edges_in_this_cell's_zone": ["K", "K"], "gap_eV": 1.592, "least_direct_gap_eV": 1.592, "vacuum_rise_from_far_to_facing_side_eV": -0.82, "before_relaxing": {"symbols": ["Se", "Mo", "Te"], "cell": [[3.3536, 0.0, 0.0], [-1.6768, 2.904303, 0.0], [0.0, 0.0, 17.613473]], "positions": [[-0.0, 1.936202, 7.0], [0.0, 0.0, 8.674731], [-0.0, 1.936202, 10.613473]]}, "relaxed": {"symbols": ["Se", "Mo", "Te"], "cell": [[3.423682, 0.0, 0.0], [-1.711841, 2.964995, 0.0], [0.0, 0.0, 17.458476]], "positions": [[-0.0, 1.976664, 7.0], [-0.0, 0.0, 8.606471], [-0.0, 1.976664, 10.458476]]}}, "alignment": "type I, with both carriers lowest in WTe₂", "barriers_from_first_into_second_eV": {"electron": 0.167, "hole": 0.286}, "stack": {"principal_strains": [[0.0031, 0.0031], [-0.003, -0.003]], "spacing_A": 3.922, "rigid_binding_meV_per_A2": 17.26, "rise_of_second_sheet_by_the_dipole_eV": -0.016, "before_relaxing": {"symbols": ["Te", "W", "Te", "Te", "W", "Te", "Te", "W", "Te", "Te", "W", "Te", "Te", "W", "Te", "Te", "W", "Te", "Te", "W", "Te", "Te", "W", "Te", "Te", "W", "Te", "Te", "W", "Te", "Te", "W", "Te", "Te", "W", "Te", "Se", "Mo", "Te", "Se", "Mo", "Te", "Se", "Mo", "Te", "Se", "Mo", "Te", "Se", "Mo", "Te", "Se", "Mo", "Te", "Se", "Mo", "Te", "Se", "Mo", "Te", "Se", "Mo", "Te", "Se", "Mo", "Te", "Se", "Mo", "Te", "Se", "Mo", "Te", "Se", "Mo", "Te"], "cell": [[12.306901, 0.0, 0.0], [6.15345, 10.658087, 0.0], [0.0, 0.0, 24.6388]], "positions": [[5.127875, 5.329044, 7.0], [3.076725, 5.329044, 8.799162], [5.127875, 5.329044, 10.598324], [8.2046, 7.105391, 7.0], [6.15345, 7.105391, 8.799162], [8.2046, 7.105391, 10.598324], [11.281325, 8.881739, 7.0], [9.230176, 8.881739, 8.799162], [11.281325, 8.881739, 10.598324], [2.05115, 0.0, 7.0], [0.0, 0.0, 8.799162], [2.05115, 0.0, 10.598324], [5.127875, 1.776348, 7.0], [3.076725, 1.776348, 8.799162], [5.127875, 1.776348, 10.598324], [8.2046, 3.552696, 7.0], [6.15345, 3.552696, 8.799162], [8.2046, 3.552696, 10.598324], [11.281325, 5.329044, 7.0], [9.230176, 5.329044, 8.799162], [11.281325, 5.329044, 10.598324], [14.358051, 7.105391, 7.0], [12.306901, 7.105391, 8.799162], [14.358051, 7.105391, 10.598324], [5.127874, 8.881739, 7.0], [15.383626, 8.881739, 8.799162], [5.127874, 8.881739, 10.598324], [8.2046, 0.0, 7.0], [6.153451, 0.0, 8.799162], [8.2046, 0.0, 10.598324], [11.281325, 1.776348, 7.0], [9.230176, 1.776348, 8.799162], [11.281325, 1.776348, 10.598324], [2.051149, 3.552696, 7.0], [12.306901, 3.552696, 8.799162], [2.051149, 3.552696, 10.598324], [15.930297, 6.455538, 17.6388], [16.40364, 8.368529, 16.032329], [15.930297, 6.455538, 14.180324], [12.616901, 7.275391, 17.6388], [13.090243, 9.188381, 16.032329], [12.616901, 7.275391, 14.180324], [13.563586, 3.995979, 17.6388], [14.036928, 5.90897, 16.032329], [13.563586, 3.995979, 14.180324], [9.303504, 8.095244, 17.6388], [9.776847, 10.008234, 16.032329], [9.303504, 8.095244, 14.180324], [10.250189, 4.815832, 17.6388], [10.723532, 6.728823, 16.032329], [10.250189, 4.815832, 14.180324], [11.196874, 1.536421, 17.6388], [11.670216, 3.449411, 16.032329], [11.196874, 1.536421, 14.180324], [6.936793, 5.635685, 17.6388], [7.410135, 7.548676, 16.032329], [6.936793, 5.635685, 14.180324], [7.883477, 2.356274, 17.6388], [8.35682, 4.269264, 16.032329], [7.883477, 2.356274, 14.180324], [14.983612, 9.734949, 17.6388], [9.303505, 0.989853, 16.032329], [14.983612, 9.734949, 14.180324], [4.570081, 3.176126, 17.6388], [5.043423, 5.089117, 16.032329], [4.570081, 3.176126, 14.180324], [11.670216, 10.554802, 17.6388], [5.990108, 1.809706, 16.032329], [11.670216, 10.554802, 14.180324], [2.203369, 0.716568, 17.6388], [2.676712, 2.629559, 16.032329], [2.203369, 0.716568, 14.180324], [5.990108, 8.915096, 17.6388], [0.31, 0.17, 16.032329], [5.990108, 8.915096, 14.180324]]}, "relaxed": {"symbols": ["Te", "W", "Te", "Te", "W", "Te", "Te", "W", "Te", "Te", "W", "Te", "Te", "W", "Te", "Te", "W", "Te", "Te", "W", "Te", "Te", "W", "Te", "Te", "W", "Te", "Te", "W", "Te", "Te", "W", "Te", "Te", "W", "Te", "Se", "Mo", "Te", "Se", "Mo", "Te", "Se", "Mo", "Te", "Se", "Mo", "Te", "Se", "Mo", "Te", "Se", "Mo", "Te", "Se", "Mo", "Te", "Se", "Mo", "Te", "Se", "Mo", "Te", "Se", "Mo", "Te", "Se", "Mo", "Te", "Se", "Mo", "Te", "Se", "Mo", "Te"], "cell": [[12.306901, 0.0, 0.0], [6.15345, 10.658087, 0.0], [0.0, 0.0, 24.98253]], "positions": [[5.128096, 5.329046, 7.000741], [15.384173, 5.329213, 8.79497], [5.126977, 5.328414, 10.596425], [8.204407, 7.10546, 7.000621], [6.152884, 7.104822, 8.798259], [8.203839, 7.104631, 10.594963], [11.281175, 8.881593, 7.000649], [9.230356, 8.880517, 8.797255], [11.281547, 8.880929, 10.595795], [2.051222, -2e-06, 7.000227], [-0.000446, -0.000649, 8.793277], [2.050436, -0.004242, 10.589525], [5.127718, 1.776614, 7.000629], [3.077583, 1.775432, 8.797336], [5.129293, 1.774025, 10.595089], [8.204479, 3.552551, 7.000572], [6.153455, 3.552877, 8.798711], [8.205876, 3.556508, 10.593986], [11.281546, 5.328929, 7.000469], [9.230565, 5.329688, 8.794754], [11.284215, 5.331389, 10.593037], [14.358085, 7.105547, 7.000634], [12.307339, 7.105855, 8.797319], [14.357379, 7.105658, 10.595319], [17.4347, 8.881603, 7.000336], [15.382341, 8.882, 8.797272], [17.43029, 8.881785, 10.590782], [8.204816, 0.000143, 7.000458], [6.152953, -0.000144, 8.794389], [8.201757, 0.002462, 10.592739], [11.28125, 1.776519, 7.0], [9.229421, 1.777383, 8.797053], [11.282149, 1.777967, 10.586361], [14.35802, 3.5525, 7.000367], [12.307992, 3.553512, 8.796668], [14.361745, 3.551014, 10.591192], [15.929571, 6.45597, 17.981147], [16.404663, 8.367768, 16.372265], [15.93186, 6.455063, 14.51232], [12.617208, 7.275364, 17.981345], [13.090279, 9.187831, 16.370647], [12.615745, 7.274787, 14.511397], [13.563199, 3.996171, 17.981413], [14.036507, 5.909709, 16.371427], [13.559863, 3.997868, 14.517467], [9.303935, 8.095829, 17.981373], [9.777645, 10.008912, 16.371663], [9.304232, 8.096638, 14.512873], [10.250112, 4.816291, 17.981827], [10.723195, 6.728964, 16.370983], [10.246169, 4.813957, 14.515163], [11.197505, 1.536275, 17.98253], [11.668937, 3.449692, 16.373797], [11.1962, 1.534621, 14.522626], [6.936988, 5.635634, 17.981196], [7.411377, 7.548297, 16.372085], [6.937271, 5.634598, 14.511487], [7.883444, 2.355645, 17.981214], [8.355949, 4.268466, 16.372071], [7.882322, 2.353608, 14.514194], [14.983527, 9.734196, 17.981496], [9.303002, 0.988484, 16.37338], [14.986135, 9.731817, 14.515309], [4.569531, 3.175979, 17.981549], [5.043546, 5.089389, 16.371628], [4.569202, 3.17868, 14.512657], [11.670373, 10.554769, 17.981074], [5.989607, 1.809764, 16.371544], [11.671159, 10.556268, 14.511872], [2.203273, 0.716553, 17.981708], [2.676553, 2.631168, 16.37302], [2.204392, 0.721124, 14.51908], [5.990349, 8.915138, 17.981384], [0.310851, 0.170021, 16.374375], [5.99457, 8.91478, 14.517799]]}}, "notes_on_the_results": {"warnings": ["One barrier is too near zero for this method to settle the type of alignment."]}, "run_times": ["r²SCAN+rVV10 relaxation of a free sheet in VASP, on 9×9 k-points, 2 runs (3 atoms): 276 to 290 s each on 16 vCPUs (Intel Xeon).", "r²SCAN and HSE06 bands of a free sheet in VASP, on 18×18 k-points, 2 runs (3 atoms): 312 to 364 s each on 16 vCPUs (AMD EPYC, Intel Xeon).", "r²SCAN bands of a free sheet with spin–orbit coupling in VASP, on 36×36 k-points, 2 runs (3 atoms): 416 to 452 s each on 16 vCPUs (AMD EPYC, Intel Xeon).", "r²SCAN+rVV10 search for the stack's spacing in VASP, on 2×2 k-points (75 atoms): 2,620 s on 60 vCPUs (AMD EPYC).", "r²SCAN+rVV10 relaxation of the stack in VASP, on 2×2 k-points (75 atoms): 1,366 s on 60 vCPUs (AMD EPYC).", "r²SCAN+rVV10 energy and dipole of the stack in VASP, on 2×2 k-points (75 atoms): 934 s on 60 vCPUs (AMD EPYC).", "r²SCAN+rVV10 energy and dipole of the stack's lower sheet in VASP, on 2×2 k-points (36 atoms): 552 s on 60 vCPUs (AMD EPYC).", "r²SCAN+rVV10 energy and dipole of the stack's upper sheet in VASP, on 2×2 k-points (39 atoms): 525 s on 60 vCPUs (AMD EPYC)."]}